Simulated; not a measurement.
{"formula": "Na2HPO4", "space_group": "P2_1", "property": "band gap", "method": {"name": "HSE06, without phonons or spin–orbit coupling, but for the values that name the coupling", "program": "dft"}, "notes": ["Coordinates of k are in the reciprocal axes of the conventional cell."], "structure": {"cell": {"a": 5.407, "b": 6.828, "c": 5.448, "beta": 116.16}, "sites": [["Na", "2a", 0.0026, 0, 0.4919], ["Na", "2a", 0.3893, 0.2496, 0.2799], ["H", "2a", 0.0383, 0.5204, 0.0364], ["P", "2a", 0.3381, 0.7616, 0.1175], ["O", "2a", 0.2141, 0.9379, 0.2012], ["O", "2a", 0.214, 0.5689, 0.1985], ["O", "2a", 0.2378, 0.7542, 0.8096], ["O", "2a", 0.3531, 0.2506, 0.7106]], "relaxed_in": "r²SCAN", "starting_structure": "a calculated one from the Alexandria database"}, "values": {"band_gap_eV": 6.76, "gap_type": "indirect", "valence_top_at": "zone-boundary point k = (0.5, 0, −0.5)", "conduction_bottom_at": "Γ", "least_direct_gap_eV": 6.82, "least_direct_gap_at": "Γ", "band_gap_with_spin_orbit_eV": 6.76}, "ground_state": {"method": "r²SCAN", "program": "dft", "energy_above_hull_meV_per_atom": 0, "band_gap_eV": 5.65, "magnetic_order": "none"}, "notes_on_the_results": {"notes": ["Spin–orbit coupling doesn't change the gap in r²SCAN on this structure, and so is taken not to change HSE06's."], "on_the_method": {"known_error": "In our tests on 19 crystals other than halides to which it gave over 6 eV, HSE06 missed the measured gap, mostly an edge of absorption, by 0.65 eV on average, and was usually too narrow."}}, "run_times": {"this_property": ["HSE06 single point with band energies (16 atoms, 32 k-points, bands at 6 k-points): 27 s on 16 vCPUs (Intel Xeon).", "r²SCAN+SOC single point with band energies (16 atoms, 60 k-points, with a search for the band edges over many further k-points): 36 s on 16 vCPUs (Intel Xeon).", "Together these used 17 vCPU-minutes.", "Of these, the runs added for a study of the band edges with spin–orbit coupling (methods run: r²SCAN+SOC) used 9.6 vCPU-minutes.", "A calculation may also rest on runs that weren't added for it."]}}